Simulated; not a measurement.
{"formula": "ScNbIr2Sb2", "space_group": "Pmn2_1", "property": "surface energy and band edges", "of": {"face": "(0 0 1)", "terminations": ["half a plane of Ir, with Ir at 0.18 Å and NbSb at 1.60 Å beneath it as cut", "half a plane of Ir, with ScSb at 1.42 Å beneath it as cut"]}, "method": {"name": "r²SCAN on a slab, with HSE06 for the band edges that are marked so", "program": "dft", "known_error": "In our tests on ten faces, ionisation energies were on average 0.4 eV off in HSE06 and 0.8 in r²SCAN, and up to 1.1 and 1.7 too low (MgO), and seven faces' affinities 0.3 and 0.4 eV off on average, and up to 0.9 and 1.2; the surface energy is untested."}, "notes": ["The band edges given are the crystal's own.", "The surface stress is rough: in our test on one face of a metal, it went from 0.8 to 1.9 N/m with the mesh and the thickness.", "The cut leaves half of one plane on each side, and a face that ends in a whole plane can have very different values.", "The cut breaks 10.2 Ir–Sb (2.66 to 2.78 Å), 6.4 Sc–Ir (2.74 to 2.86 Å), 5.1 Nb–Sb (3.09 to 3.15 Å), 5.1 Sc–Sb (3.11 to 3.14 Å) and 3.8 Nb–Ir (2.66 to 2.68 Å) bonds per nm², for the two new faces together.", "The slab's two sides differ, so its energy and stress are their means, and any pair of numbers is in the order of the terminations.", "The slab is bare and stoichiometric. A learned potential (PET-OMat) chose its cut and starting positions, from which r²SCAN relaxed it, with its middle held. A reconstruction may have been missed.", "The values leave out spin–orbit coupling."], "caution": "Some of these results are doubtful; see the notes after them.", "values": {"mean_surface_energy_J_per_m2": 1.94, "ionisation_energy_eV": [4.21, 4.11], "electron_affinity_eV": [3.59, 3.5], "ionisation_energy_hse06_eV": [4.24, 4.27], "electron_affinity_hse06_eV": [3.21, 3.23], "work_function_eV": [3.93, 3.84], "mean_tensile_surface_stress_averaged_over_directions_N_per_m": 1.1, "outer_atoms_move_out_from_slab_middle_A": [{"Ir": -0.38}, {"Ir": -0.44}]}, "structure": {"cell": {"a": 4.424, "b": 8.835, "c": 6.245}, "sites": [["Sc", "2a", 0, 0.1246, 0], ["Nb", "2a", 0, 0.6238, 0.0133], ["Ir", "2a", 0, 0.3851, 0.2717], ["Ir", "2a", 0, 0.8622, 0.2421], ["Sb", "2a", 0, 0.1197, 0.4971], ["Sb", "2a", 0, 0.6308, 0.5179]], "relaxed_in": "r²SCAN", "starting_structure": "a calculated one from the Open Quantum Materials Database", "slab": {"atoms": 72, "thickness_A": 18.7, "surface_cell": {"a": 8.85, "b": 8.84, "gamma": 90.0}}}, "ground_state": {"method": "r²SCAN", "program": "dft", "energy_above_hull_meV_per_atom": 0, "magnetic_order": "none"}, "notes_on_the_results": {"notes": ["The slab has no gap, because its faces have states of their own or charge passes between them. Moments or a larger reconstruction could open a gap and lower the energy.", "The band edges in HSE06 rest on its gap for the crystal, of 1.03 eV. In our tests on eight semiconductors of Ru or Ir, HSE06's gaps were 0.3 eV wider than measured on average, and r²SCAN's were the nearer in six.", "HSE06 was run on a mesh that is coarse for a slab with no gap, so its band edges are less sure.", "Another cut of this face, which the learned potential puts about as low or lower, wasn't calculated to the end or failed a check.", "The remaining notes are on the crystal's structure and ground state.", "Without spin–orbit coupling, a narrow gap in r²SCAN of a compound of Sb, Te, Hg or Tl can be too wide as well as too narrow."]}, "run_times": {"this_property": ["The learned potential PET-OMat, first guess at the structure, which DFT may not use (12 atoms): 7 s on 4 vCPUs (AMD EPYC).", "The learned potential PET-OMat, screening and relaxations of candidate slabs, 3 runs (at most 128 atoms): from 32 s (1 face) to 4.1 min (13 faces) on 16 vCPUs, summing to 5.3 min.", "r²SCAN relaxation in a fixed cell, 7 runs (cell with vacuum): from 21 s (24 atoms, 20 k-points, 5 steps) to 5.4 min (72 atoms, 25 k-points, 6 steps) on 16 vCPUs (AMD EPYC), summing to 11 min.", "r²SCAN single point, 6 runs: from 20 s (12 atoms, 140 k-points) to 37 s (24 atoms, 35 k-points, cell with vacuum) on 4 vCPUs (AMD EPYC), summing to 2.5 min.", "r²SCAN single point, 13 runs: from 18 s (24 atoms, 96 k-points) to 3.3 min (72 atoms, 49 k-points, cell with vacuum) on 16 vCPUs (AMD EPYC), summing to 15 min.", "r²SCAN single point with band energies, 2 runs (cell with vacuum): 65 s (36 atoms, 35 k-points, bands at 26 k-points) and 2.2 min (60 atoms, 20 k-points, bands at 16 k-points) on 16 vCPUs (AMD EPYC).", "r²SCAN single point with band energies, 2 runs (12 atoms, bands at 1 k-point): 14 s (90 k-points) and 18 s (108 k-points) on 4 vCPUs (AMD EPYC).", "HSE06 single point with band energies (12 atoms, 90 k-points, bands at 3 k-points): 44 s on 16 vCPUs (AMD EPYC).", "HSE06 single point, 3 runs (cell with vacuum): from 62 s (24 atoms, 12 k-points) to 4.8 min (48 atoms, 9 k-points) on 16 vCPUs (AMD EPYC), summing to 7.6 min.", "Together these used 12 vCPU-hours.", "These runs were for 4 cuts of its faces together."]}}